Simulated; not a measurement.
{"formula": "CsZnGaF6", "space_group": "Imma", "property": "relaxed structure and formation energy", "method": {"name": "r²SCAN", "program": "dft", "known_error": "On oxides and halides in our tests, it missed measured formation enthalpies by 0.07 eV per atom and volumes by 1% on average. Its competing phases and elements may have used any of our builds. Put on one zero, their energies agreed within 0.13 meV per atom in nine of ten, but about one magnetic run in fifty ended in another state."}, "notes": ["A learned potential took the relaxation's first steps, and DFT finished it. No distortion of lower symmetry was looked for, except any that an order of spins or orbitals brings, so the crystal may be unstable against one.", "The hull is built from a list of measured and predicted phases of these elements, in the same method. Most of those were relaxed by a learned potential and then loosely by DFT, which in a few left the potential's cell as it was.", "A label such as F1 counts that element's sites, in the structure's order.", "The formation energy is relative to bcc Cs, hcp Zn, α-Ga and F₂ molecules.", "Our list of phases has no other structure of this formula, so none was compared.", "The gap of a halide in r²SCAN is typically 25 to 35% too narrow, by our tests."], "values": {"formation_energy_eV_per_atom": -2.912, "energy_above_hull_meV_per_atom": 0, "cohesive_energy_eV_per_atom": 4.05, "band_gap_eV": 4.81, "gap_is_direct": true, "least_direct_gap_eV": 4.81, "density_g_per_cm3": 4.62, "volume_Å3_per_atom": 15.26, "magnetic_order": "none", "dimensions_of_bonding": 3, "is_polar": false, "nearest_neighbours_Å": {"Ga–F": 1.87, "Zn–F": 1.97, "Cs–F": 3.08}, "neighbours": {"Cs": "18 F at 3.08 to 3.72 Å", "Zn": "6 F (2 at 1.97 and 4 at 2.05 Å) [ZnF₆ octahedron, angles 86 to 94°]", "Ga": "6 F (4 at 1.87 and 2 at 1.93 Å) [GaF₆ octahedron]", "F1": "2 Zn at 1.97 Å (134° apart) and 1 Cs at 3.08 Å", "F2": "2 Ga at 1.93 Å (144° apart) and 1 Cs at 3.31 Å", "F3": "1 Ga at 1.87 Å, 1 Zn at 2.05 Å (Ga–F–Zn 137°) and 3 Cs (1 at 3.15, 1 at 3.67 and 1 at 3.72 Å)"}, "shortest_distances_of_other_pairs_Å": {"Zn–Zn": 3.63, "Zn–Ga": 3.65, "Ga–Ga": 3.66}, "lowest_mixture_of_other_formulas": [{"formula": "CsGaF4", "space_group": "Pmmn", "share_of_atoms": 0.667, "formation_energy_eV_per_atom": -3.028, "structure_is_by_analogy": true}, {"formula": "ZnF2", "space_group": "P4_2/mnm", "share_of_atoms": 0.333, "formation_energy_eV_per_atom": -2.591, "structure_is_from": "the Materials Project"}], "energy_above_that_mixture_meV_per_atom": -30}, "structure": {"cell": {"a": 7.255, "b": 7.326, "c": 10.336}, "sites": [["Cs", "4e", 0, 0.25, 0.6224], ["Zn", "4c", 0.25, 0.25, 0.25], ["Ga", "4a", 0, 0, 0], ["F", "4e", 0, 0.25, 0.3248], ["F", "4e", 0, 0.25, 0.9423], ["F", "16j", 0.1848, 0.0461, 0.1221]], "relaxed_in": "r²SCAN", "before_relaxation": {"source": "a calculated one from the Alexandria database", "space_group": "Imma", "cell": {"a": 7.366, "b": 7.471, "c": 10.526}, "sites": [["Cs", "4e", 0, 0.25, 0.6221], ["Zn", "4c", 0.25, 0.25, 0.25], ["Ga", "4a", 0, 0, 0], ["F", "4e", 0, 0.25, 0.3254], ["F", "4e", 0, 0.25, 0.942], ["F", "16j", 0.1853, 0.0451, 0.1218]]}}, "notes_on_the_results": {"notes": ["Through its 6 F, Zn shares corners with 2 Zn (Zn–F–Zn 134°) and 4 Ga. Through its 6 F, Ga shares corners with 4 Zn and 2 Ga (Ga–F–Ga 144°). That count leaves out Cs.", "The relaxed crystal is itself among the listed phases, one from Alexandria.", "No moments survive from a start with parallel spins.", "The band gap is direct, at Γ."]}, "run_times": {"relaxation_and_ground_state": ["The learned potential PET-MAD, first guess at the structure, which DFT may not use (18 atoms): 21 s on 4 vCPUs (AMD EPYC).", "r²SCAN single point, 2 runs (18 atoms): 5 s (5×5×5 k-mesh) and 6 s (48 k-points, spin-polarised) on 16 vCPUs (AMD EPYC).", "r²SCAN relaxation (18 atoms, 48 k-points, 5 steps): 10 s on 4 vCPUs (Intel Xeon 6975P-C).", "r²SCAN single point with band energies, 2 runs (18 atoms, 48 k-points): 13 s (bands at 4 k-points) and 34 s (bands at 54 k-points) on 4 vCPUs.", "Together these used 8.1 vCPU-minutes."]}}